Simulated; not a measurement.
{"formula": "Pb3O4", "space_group": "P4_2/mbc", "property": "Seebeck coefficient against doping and temperature", "of": {"carriers": "holes"}, "method": {"name": "Boltzmann equation at a constant relaxation time, on r²SCAN's bands with spin–orbit coupling", "program": "The DFT code and BoltzTraP2 26.3.1", "known_error": "In our only tests with gaps over 1 eV in r²SCAN, on three oxides and TiCoSb, whose gaps reach 2.2 eV, it fell short of all 14 measured coefficients, typically by a third. Our checks add no k-points between the lines that a note describes, so a value can occasionally be off by several times what they show, above all where many bands cross near an edge, as in a supercell."}, "notes": ["Each mass is that of one parabolic band with as many holes and the same conductivity or Seebeck coefficient.", "The values without an axis are for grains of all orientations side by side.", "While one sign of carrier conducts, the coefficient depends on how the relaxation time changes with energy, and not on its length. The second set of values has scattering in proportion to the density of states, which in doped crystals missed measurements by more, nearly always falling short, and sometimes had the wrong sign.", "The highest power factor is sought among the dopings of 10¹⁷ to 10²¹ per cm³ that give the coefficient the carriers' own sign, and leave the Fermi level within 0.5 eV of the gap.", "Doping only moves the Fermi level in the static crystal's bands, which is crude at 10²¹ per cm³. Phonon drag and polarons are left out, and whether the crystal can be so doped or so heated isn't calculated.", "The remaining notes are on the crystal's structure and ground state.", "The gap in r²SCAN is typically 20 to 30% too narrow, by our tests."], "values": {"net_doping_per_cm3": [1e+18, 1e+19, 1e+20, 1e+21], "seebeck_coefficient_microvolt_per_K": {"300 K": [646, 448, 257, 96], "600 K": [729, 530, 333, 142], "900 K": [760, 563, 365, 167]}, "seebeck_coefficient_with_scattering_by_density_of_states_microvolt_per_K": {"300 K": [578, 381, 195, 83], "600 K": [688, 489, 295, 119], "900 K": [696, 534, 337, 145]}, "seebeck_coefficient_by_axis_microvolt_per_K": {"a": {"300 K": [637, 440, 249, 97], "600 K": [730, 532, 336, 149], "900 K": [767, 571, 373, 178]}, "c": {"300 K": [659, 462, 269, 94], "600 K": [727, 528, 330, 131], "900 K": [748, 552, 353, 150]}}, "conductivity_over_relaxation_time_1e18_per_ohm_m_s": {"300 K": [0.016, 0.16, 1.5, 12], "600 K": [0.013, 0.13, 1.3, 11], "900 K": [0.011, 0.11, 1.1, 9.9]}, "conductivity_over_relaxation_time_by_axis_1e18_per_ohm_m_s": {"a": {"300 K": [0.014, 0.14, 1.4, 10], "600 K": [0.011, 0.11, 1.1, 10], "900 K": [0.0098, 0.098, 0.97, 9.0]}, "c": {"300 K": [0.019, 0.19, 1.9, 17], "600 K": [0.016, 0.16, 1.6, 14], "900 K": [0.013, 0.13, 1.3, 12]}}, "undoped_seebeck_coefficient_microvolt_per_K": {"900 K": -573}, "undoped_seebeck_coefficient_with_scattering_by_density_of_states_microvolt_per_K": {"900 K": -819}, "undoped_seebeck_coefficient_by_axis_microvolt_per_K": {"a": {"900 K": -602}, "c": {"900 K": -513}}, "undoped_conductivity_over_relaxation_time_1e18_per_ohm_m_s": {"900 K": 0.0009}, "undoped_conductivity_over_relaxation_time_by_axis_1e18_per_ohm_m_s": {"a": {"900 K": 0.0009}, "c": {"900 K": 0.0009}}, "undoped_carriers_of_each_sign_per_cm3": {"900 K": 1.3e+16}, "fermi_level_below_the_valence_band_top_eV": {"300 K": [-0.13, -0.07, -0.01, 0.09], "600 K": [-0.32, -0.2, -0.08, 0.07], "900 K": [-0.53, -0.35, -0.17, 0.04]}, "conductivity_mass_in_electron_masses": {"300 K": [1.8, 1.8, 1.9, 2.3], "600 K": [2.2, 2.2, 2.2, 2.5], "900 K": [2.6, 2.6, 2.6, 2.8]}, "seebeck_mass_in_electron_masses": {"300 K": [3.3, 3.3, 3.3, 3.4], "600 K": [3.1, 3.1, 3.1, 2.8], "900 K": [2.7, 2.7, 2.6, 2.4]}, "highest_power_factor_over_relaxation_time_1e10_W_per_m_K2_s": {"300 K": 13, "600 K": 24, "900 K": 28}, "doping_at_that_power_factor_per_cm3": {"300 K": 4e+20, "600 K": 7e+20, "900 K": 8e+20}, "seebeck_coefficient_at_that_power_factor_microvolt_per_K": {"300 K": 151, "600 K": 176, "900 K": 187}, "gap_of_these_bands_eV": 1.48}, "structure": {"cell": {"a": 8.903, "c": 6.629}, "sites": [["Pb", "4d", 0, 0.5, 0.25], ["Pb", "8h", 0.1453, 0.1641, 0], ["O", "8g", 0.329, 0.829, 0.25], ["O", "8h", 0.0946, 0.6341, 0]], "relaxed_in": "r²SCAN", "starting_structure": "a measured one from the Crystallography Open Database"}, "ground_state": {"method": "r²SCAN", "program": "dft", "energy_above_hull_meV_per_atom": 0, "magnetic_order": "none"}, "notes_on_the_results": {"notes": ["The bands have a gap of 1.48 eV, against a gap of 1.53 eV without spin–orbit coupling.", "Within 0.3 eV of their top, the valence bands have maxima at M (one valley, shared by 2 bands) and at Γ (one valley, 0.09 eV lower). Valleys with a barrier of under 15 meV between them count as one. Where two bands cross, the interpolation can make the crossing look like a valley.", "The sums count the calculated bands' states within 1.2 eV of the band edges, with BoltzTraP2's limit on the Fermi function's argument (fd._FD_XMAX) set to 60. For the second set, our script finds the mean squared velocity at each energy in bins of 0.005 meV, on up to eight randomly shifted k-meshes.", "BoltzTraP2 interpolated the bands from 374 k-points that symmetry leaves distinct, and misses further points near the edges by about 1 meV. The crystal's lattice planes lie up to 8.9 Å apart, so each k-point near a band edge was put on a line of 12 across the zone, at right angles to those planes. As a check, the sums were repeated with lines of half as many, and with a Fourier series that is smoother from one line to the next, each time with other random shifts. That changes the given tables of Seebeck coefficients and conductivities by 3% or less, with a coefficient's size taken as at least 86 μV/K and at most 500.", "At 900 K and light doping, the undoped crystal's own electrons and holes shrink the second set's values. Those values then hang on the gap.", "The undoped values hang on the gap, and the coefficient above all on the assumption that electrons and holes have the same relaxation time. At 900 K they hold only for a perfect crystal, since a real one's defects can outnumber so few carriers. At 300 and 600 K so few carriers cross the gap that they aren't given.", "The remaining notes are on the crystal's structure and ground state.", "The crystal's relaxation began in space group Pbam with 28 atoms in the primitive cell, and ended within 0.03 Å of the higher symmetry of space group P4_2/mbc."]}, "run_times": {"this_property": ["r²SCAN+SOC single point with band energies, 5 runs (28 atoms, 16 k-points): from 41 s (bands at 20 k-points) to 6.7 min (bands at 110 k-points) on 16 vCPUs, summing to 17 min.", "BoltzTraP2, band interpolation and Boltzmann transport, 3 runs (28 atoms, 13 bands): from 8 s to 10 s (both of those: 374 irreducible k-points) on 4 vCPUs (AMD EPYC), summing to 27 s.", "BoltzTraP2, band interpolation and search for valleys (28 atoms, 13 bands, 159 irreducible k-points): 2 s on 4 vCPUs (Intel Xeon).", "Together these used 4.6 vCPU-hours."]}}